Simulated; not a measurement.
{"formula": "Sc2Mg3Ag", "space_group": "Pmm2", "property": "Bader charges", "method": {"name": "r²SCAN, with Bader's analysis of the density", "program": "our DFT code", "known_error": "In our tests on over 100 crystals, our DFT code's and VASP's mean charges of an element differed by 0.01 e in the median, and by about 0.3 e at most, in perchlorates, where our DFT code's match a calculation with all the electrons."}, "notes": ["Sites are numbered by element in the order of the structure's list, and are given only where an element's atoms differ by 0.05 e or more.", "A Bader charge is not an oxidation state: in a salt it's usually smaller, and in an alloy it also counts how the atoms share the space.", "Our own script averages the atoms' charges, and gives any maximum of the density on a bond between two like atoms of a non-metal or metalloid to those atoms.", "Electrons between the atoms, as in an electride, count as an atom's unless the density has a maximum there."], "caution": "Some of these results are doubtful; see the notes after them.", "values": {"mean_charges_e": {"Sc": 1.01, "Mg": null, "Ag": -2.41}, "charges_of_unlike_sites_e": {"Sc1": 1.12, "Sc2": 0.9}, "mean_basin_volumes_Å3": {"Sc": 17.3, "Mg": 14.2, "Ag": 37.9}, "electrons_outside_the_atoms_per_formula_unit": null}, "structure": {"cell": {"a": 3.169, "b": 4.898, "c": 8.5}, "sites": [["Sc", "1a", 0, 0, 0], ["Sc", "1b", 0, 0.5, 0.4671], ["Mg", "1c", 0.5, 0, 0.3157], ["Mg", "1c", 0.5, 0, 0.6531], ["Mg", "1d", 0.5, 0.5, 0.825], ["Ag", "1d", 0.5, 0.5, 0.1523]], "relaxed_in": "r²SCAN", "starting_structure": "a calculated one from the Alexandria database"}, "ground_state": {"method": "r²SCAN", "program": "our DFT code", "energy_above_hull_meV_per_atom": 71, "magnetic_order": "ferromagnetic", "kind_of_order_is_decided_in_this_method": false}, "notes_on_the_results": {"notes": ["The density has maxima away from the nuclei, whose 1.86 electrons per formula unit belong to no atom.", "Some are so faint that a small change of the density could remove them. Mg has +0.75 e with them and about +0.13 without, so its charge is not settled.", "The basins leave out 13% of the cell, where the density is under 0.001 electrons per bohr³ or belongs to no atom.", "The remaining notes are on the crystal's structure and ground state.", "The magnetic order is undecided, since the lowest states are too close to rank with confidence. DFT often gives a metal weak moments that the real one lacks, so this one's may not be real."]}, "run_times": {"this_property": ["Our DFT code, r²SCAN single point with Bader charges (6 atoms, 616 k-points, spin-polarised): 2.5 min on 4 vCPUs (Intel Xeon)."]}}